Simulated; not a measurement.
{"formula": "Na2UO4", "space_group": "Pccn", "property": "orbital make-up of the electronic states", "method": {"name": "r²SCAN, with Löwdin's projections of the states", "program": "our DFT code", "known_error": "In our tests on 61 crystals, our DFT code and VASP agreed within 0.05 eV on a centre and 1 point on a share nine times in ten, but another choice of orbitals often changes a share by 10 to 60% of itself, and typically moves a centre by 0.1 eV, or by 0.3 for an early metal's d and 0.7 for a metal's p."}, "notes": ["Our DFT code projects the states on free atoms' orbitals, made orthogonal by Löwdin's method, and our own script averages over energy, so counts and shares are approximate.", "A shell's centre is the mean energy of the middle 80% of its filled states, over all its element's atoms, and its marks are the means around their 10% and 90% points. Its count includes its share of the bonds, so a formally empty shell has one too.", "What a shell has below the lowest energy that is counted, as in the 2s bands of N, O and F, is left out, so its count can be short.", "Energies are from the valence-band top, and states are counted down to −12 eV. A shell may have gaps between its marks, so its centre is a mean and needn't be a level. Weight in a distant band can pull a mark far out, and the centre too.", "In reality the 5f states of U are much changed by spin–orbit coupling and by correlation, which are left out, so their figures are only a rough guide.", "The shares of the highest filled and the lowest empty state are means over any states that are degenerate with them. Those within 0.3 eV can differ, since a flatter band nearby can outweigh that state.", "The rest of the states lies in shells that aren't named, such as most elements' outer s, or in no orbital, as between the atoms. Most metals' empty p shells aren't projected on, so their neighbours' counts and shares take in part of that weight.", "The d shell of U is wide enough to take in part of the neighbours' states, so its weight in the filled states can be too high.", "The remaining notes are on the crystal's structure and ground state.", "A real form can lie above another if it is made at high pressure or temperature. DFT can also misrank two forms, as r²SCAN puts rutile above anatase, and hcp Co above bcc.", "Where empty 5f levels set the gap, that in r²SCAN can be far narrower than a hybrid functional's, and we haven't tested it against measurement.", "With spin–orbit coupling a gap in r²SCAN is usually too narrow, so it needn't be nearer the real one than the gap without."], "caution": "The crystal's structure or ground state is in some doubt; see the notes after the results.", "structure": {"cell": {"a": 5.901, "b": 11.943, "c": 5.905}, "sites": [["Na", "8e", 0.0283, 0.1568, 0.4578], ["U", "4a", 0, 0, 0], ["O", "8e", 0.0716, 0.1556, 0.0337], ["O", "8e", 0.1847, 0.5303, 0.8119]], "relaxed_in": "r²SCAN", "starting_structure": "a measured one from the Crystallography Open Database"}, "values": {"filled_shells": {"U 6d": {"electrons_per_atom": 1.8, "centre_eV": -3.22, "lower_mark_eV": -3.8, "upper_mark_eV": -2.0}, "U 5f": {"electrons_per_atom": 2.5, "centre_eV": -1.83, "lower_mark_eV": -2.8, "upper_mark_eV": -0.5}, "O 2p": {"electrons_per_atom": 4.7, "centre_eV": -2.07, "lower_mark_eV": -3.6, "upper_mark_eV": -0.5}}, "shares_within_0.3_eV_of_the_valence_band_top_percent": {"O 2p": 76, "U 5f": 15, "the rest": 9}, "shares_within_0.3_eV_of_the_conduction_band_bottom_percent": {"U 5f": 99}, "shares_of_the_highest_filled_state_percent": {"O 2p": 73, "U 5f": 16, "the rest": 10}, "shares_of_the_lowest_empty_state_percent": {"U 5f": 100}}, "ground_state": {"method": "r²SCAN", "program": "our DFT code", "energy_above_hull_meV_per_atom": 37, "magnetic_order": "none"}, "notes_on_the_results": {"notes": ["The remaining notes are on the crystal's structure and ground state.", "The crystal lies 37 meV per atom above another structure of this formula, one from the Materials Project in space group Pbam."]}, "run_times": {"this_property": ["Our DFT code, r²SCAN single point with density of states (28 atoms, 75 k-points, 500-point k-mesh for the density of states): 51 s on 16 vCPUs (AMD EPYC)."]}}